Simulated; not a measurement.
{"step": "SiCl3F* → SiCl3* + F*", "face": "C49-TiSi₂(021)", "about": "Part of a network of reactions for the thermal atomic layer deposition of TiSi2 on itself. The slab was cut from the crystal at rev-vdW-DF2's lattice (a = 3.537, b = 13.585, c = 3.572 Å), and is 8.6 Å thick, with its lowest 56% of atoms held and Si outermost. In rev-vdW-DF2 it had the lowest surface energy, by only 0.1%, of 34 endings of 9 low-index faces that aren't polar, each in its smallest cell, at chemical potentials midway between those of the film's equilibria with its two neighbouring solids. In rev-vdW-DF2's tests of this slab with Cl, CO and an adatom, a finer k-mesh than the energies' moved an energy of adsorption by up to 0.010 eV (0.7%), a wider cell (where the site was the same) by 0.01 eV (0.8%), and more held layers by 0.04 eV (3.3%), where the percentages are of those energies' mean size. By rev-vdW-DF2's static energies this ending would take up more Si even at the film's Si-poor limit, so a lone fragment here binds to a face that would probably be partly covered. The solid TiSi2 of a cycle's reactions is the usual form, against which this one's static energy is -0.015 eV an atom in rev-vdW-DF2. The film is taken to be this form of the crystal, though it may grow in another, or be amorphous.", "method": "Plane-wave PAW DFT in our DFT code. rev-vdW-DF2 made the structures and vibrations, from starts that learned potentials proposed, and r²SCAN+rVV10, optB88-vdW and RPBE are single points on those structures. optB88-vdW is close kin to rev-vdW-DF2, so their agreement shows little, and RPBE has no dispersion, so it binds large fragments too weakly. A star marks what is adsorbed. Each fragment is alone in its cell on a clean face, where a film that grows is crowded and rough. Energies are electronic, with no zero-point energy unless they say so. The slab is Ti30Si60, with its lowest 50 atoms held, in a cell of 1.36 nm² by 27.5 Å, with a dipole correction. Its k-mesh is 2×2 shifted for structures and 3×3 for energies, which are extrapolated from a Gaussian smearing of 0.2 eV. Each energy had a search for lower electronic states. rev-vdW-DF2's also tested for a magnet, and the other methods have spin only where it found one. Wavenumbers are with the slab held still, so by the reduced mass the stretch of a bond to one of its atoms is too low, by up to about half where that atom is much the lighter. Reactants and products are each at their lowest found, and apart, from runs that aren't among those timed here. For a metal complex that any cycle doses, a whole silane, H2, O2, O3 and N2O, that is only among the forms in which it lands from the gas. Free molecules and solids were relaxed in rev-vdW-DF2 too, in cells and meshes of their own, and each method has one cutoff for them and the slab. Atoms count as bonded within 1.22 times the sum of their covalent radii plus 0.1 Å, and hollows of different stacking aren't told apart.", "search": "The learned potential PET-MAD began 36 scans and 80 guesses with the bonds half made, and refined the lowest. Another learned potential climbed from 32 copies of the lowest tops. DFT tried 3 of the lowest paths, and a lower one may exist. Moves between sites and conformers are taken to be faster than the step. One calculator jumped between all these structures, which is the likely cause of any warning on its trajectory's energy.", "known_errors": ["Against 15 barriers of small molecules on Ru, Rh, Ir and NiAl, derived from measurements (three are those of functionals that match molecular beams, one of them RPBE), the mean absolute error was 0.41 eV (46% of the mean size) in rev-vdW-DF2, 0.50 (55%) in r²SCAN+rVV10, 0.35 (39%) in optB88-vdW and 0.16 (18%) in RPBE. On average rev-vdW-DF2 put the 7 from the gas 0.56 eV (77%) too low, the 5 splittings on the surface 0.29 eV (31%) too low and the 3 recombinations 0.28 eV (22%) too high. In rev-vdW-DF2, 29 differences between them of over 0.2 eV (0.87 on average) were 58% off, and 86% had the right sign. So rev-vdW-DF2 missed our pass mark (0.2 eV and 25%, with differences under 50% off and 85% right in sign). RPBE met it. Trends between faces are barely tested. No measured case had a halogen, a precursor or a large ligand, or was on Mo or a silicide.", "A random 162 steps were searched again on PET-MAD alone, about three times as hard and from another seed. In rev-vdW-DF2 its top was over 0.1 eV lower (about 14% of a typical barrier) in 24, and that much higher in 11. Only 10 of the lower ones were converged saddles that lead to the products, and those were at most 0.5 eV lower.", "As a test of the program alone, VASP made r²SCAN+rVV10 single points on the same structures for 1099 steps of smaller fragments without spin. Its barriers differed from our DFT code's by a mean 0.004 eV (0.6% of their mean size), and by at most 0.03."], "outcome": "The top is a saddle that was converged on DFT's forces, with a negative curvature along its mode. DFT relaxations from its two sides gave the structures before and after it. Those could stop at 0.05 eV/Å, so either may be a shelf and no true minimum. It's the highest point of a path of several stages, not all of which DFT followed. The reactants are still whole on both sides of this saddle, so it only changes how they're bound. ", "top_above_the_reactants_eV": {"rev-vdW-DF2": 0.52, "r²SCAN+rVV10": 0.58, "optB88-vdW": 0.54, "RPBE": 0.87, "range": "0.35 eV, 56% of their mean size (0.06 eV without RPBE)"}, "top_above_the_free_molecule_eV": {"rev-vdW-DF2": 0.18, "r²SCAN+rVV10": 0.23, "optB88-vdW": 0.09, "RPBE": 1.06, "range": "0.97 eV, 249% of their mean size (0.14 eV without RPBE)", "signs": "agree"}, "reaction_energy_eV": {"rev-vdW-DF2": -0.58, "r²SCAN+rVV10": -0.64, "optB88-vdW": -0.54, "RPBE": -0.12, "range": "0.52 eV, 111% of their mean size (0.10 eV without RPBE)", "signs": "agree"}, "rates": {"about": "By transition-state theory, at kT/h over the highest in free energy of the top and the two sides, with no tunnelling, diffusion or count of equivalent paths. Where two fragments meet, a constant is per site, and is to be multiplied by both coverages. The adsorbate's atoms vibrate harmonically on a rigid slab, with imaginary modes and those under 50 cm⁻¹ raised to that, which understates the entropy of what is loosely bound.", "°C": [200, 300, 400], "forward": {"rev-vdW-DF2_zero_point_change_to_the_top_eV": -0.03, "rev-vdW-DF2_prefactor_over_the_top_at_300_°C_per_s": "9.3e+11", "log10_rate_constant_per_s": {"rev-vdW-DF2": [6.7, 7.6, 8.3], "r²SCAN+rVV10": [6.1, 7.1, 7.9], "optB88-vdW": [6.5, 7.5, 8.2], "RPBE": [3.0, 4.5, 5.7], "range": [3.7, 3.1, 2.6], "range_without_RPBE": [0.6, 0.5, 0.4]}}, "backward": {"rev-vdW-DF2_zero_point_change_to_the_top_eV": 0.0, "rev-vdW-DF2_prefactor_over_the_top_at_300_°C_per_s": "2.8e+12", "log10_rate_constant_per_s": {"rev-vdW-DF2": [0.7, 2.8, 4.2], "r²SCAN+rVV10": [-0.6, 1.7, 3.3], "optB88-vdW": [0.9, 3.0, 4.4], "RPBE": [1.8, 3.7, 5.0], "range": [2.4, 2.0, 1.7], "range_without_RPBE": [1.5, 1.3, 1.1]}}, "from_the_gas": {"about": "Of an ideal gas that is trapped at every collision, and then either leaves or takes this step, on 15 sites a nm².", "collisions_per_site_and_s_at_10_Pa": [6500.0, 5900.0, 5500.0], "log10_chance_per_collision": {"rev-vdW-DF2": [-6.4, -5.8, -5.5], "r²SCAN+rVV10": [-6.9, -6.3, -5.8], "optB88-vdW": [-5.4, -5.1, -4.8], "RPBE": [-15.7, -13.6, -12.0], "range": [10.3, 8.5, 7.2], "range_without_RPBE": [1.5, 1.2, 1.0]}}}, "in_rev-vdW-DF2": {"apart": {"SiCl3F*": "no bond to the slab", "SiCl3*": "Si to 1 Si", "F*": "F to 1 Si and 1 Ti"}, "along_the_path": {"before": {"eV_against_the_top_on_the_structures_mesh": -0.47, "parting_F1–Si2_Å": 1.59, "bonded": "no bond to the slab"}, "top": {"eV_against_the_top_on_the_structures_mesh": 0.0, "parting_F1–Si2_Å": 1.66, "bonded": "F to 1 Ti; Si to 1 Si"}, "after": {"eV_against_the_top_on_the_structures_mesh": -0.06, "parting_F1–Si2_Å": 1.75, "bonded": "F to 1 Ti; Si to 1 Si"}}, "at_the_top": {"bonds_to_the_slab_Å": {"F1–Ti(s)": [2.41], "Si2–Si(s)": [2.81]}, "own_bonds_Å": {"F1–Si2": 1.66, "Si2–Cl3": 2.07, "Si2–Cl4": 2.07, "Si2–Cl5": 2.08}, "bader_charge_e": -0.32, "bader_charges_e": {"F1": -0.9, "Si2": 2.76, "Cl3": -0.73, "Cl4": -0.73, "Cl5": -0.72}, "work_function_eV": {"clean": 4.95, "with_it": 5.36}, "d_band_centre_of_the_bonded_atoms_when_clean_eV": 1.01, "largest_move_of_a_slab_atom_Å": 0.15, "wavenumbers_cm-1": "84i 17 37 38 81 82 140 149 200 220 292 393 482 544 694", "structure_Å": "F1 0.00 0.00 1.45; Si2 -0.91 -1.05 2.36; Cl3 -0.33 -3.03 2.60; Cl4 -2.95 -0.74 2.59; Cl5 -0.23 -0.27 4.17; Ti(s) 0.24 0.29 -0.93; Si(s) -1.53 -1.76 -0.28"}}, "notes": ["SiCl3F* is taken as it lands from the gas, with no full bond from its Si to the slab. A form with one may be much lower, and may be the one in which it lands on another face.", "In RPBE the reactant lies above the free molecule at this structure, so that method's rates here mean little."], "run_times": ["a search for a fragment's poses with the learned potential PET-MAD (95 atoms): 683 s on 16 vCPUs (AMD EPYC).", "a search for a step's saddles with the learned potential PET-MAD, 2 runs (95 atoms): 1,846 to 2,755 s each on 16 vCPUs (AMD EPYC).", "rev-vdW-DF2 search for a saddle and its ends in our DFT code, with the learned potential PET-MAD choosing the steps, 3 runs (95 atoms): 210 to 2,083 s each on 16 vCPUs (AMD EPYC, Intel Xeon).", "rev-vdW-DF2 relaxation of a slab in our DFT code (90 atoms): 52 s on 16 vCPUs (Intel Xeon).", "rev-vdW-DF2 single point on a slab in our DFT code, with a search for lower electronic states, 3 runs (90 to 95 atoms): 22 to 345 s each on 16 vCPUs (AMD EPYC).", "r²SCAN+rVV10 single point on a slab in our DFT code, with a search for lower electronic states, 2 runs (90 to 95 atoms): 124 to 179 s each on 16 vCPUs (AMD EPYC).", "optB88-vdW single point on a slab in our DFT code, with a search for lower electronic states, 2 runs (90 to 95 atoms): 68 to 124 s each on 16 vCPUs (Intel Xeon).", "RPBE single point on a slab in our DFT code, with a search for lower electronic states, 2 runs (90 to 95 atoms): 35 to 38 s each on 16 vCPUs (AMD EPYC).", "searches for saddles and their ends with a learned potential, and not DFT (95 atoms): 20 s on one shared H100.", "rev-vdW-DF2 force constants of an adsorbate by finite differences in our DFT code (95 atoms): 1,045 s on 16 vCPUs (Intel Xeon)."]}